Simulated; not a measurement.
{"formula": "RbKGeS3", "space_group": "C2/m", "property": "band gap", "method": {"name": "HSE06, without phonons or spin–orbit coupling, but for the values that name the coupling", "program": "dft", "known_error": "In our tests on 150 semiconductors to which it gave 1 to 4 eV, HSE06 missed the measured gap by 0.3 eV on average, and was up to about 1 eV too narrow in ionic ones."}, "notes": ["Coordinates of k are in the reciprocal axes of the conventional cell."], "structure": {"cell": {"a": 13.223, "b": 6.763, "c": 9.524, "beta": 126.29}, "sites": [["Rb", "4i", 0.1939, 0, 0.8168], ["K", "4i", 0.4177, 0, 0.6359], ["Ge", "4i", 0.124, 0, 0.1902], ["S", "4g", 0, 0.2485, 0], ["S", "4i", 0.1192, 0, 0.4123], ["S", "4i", 0.3048, 0, 0.2364]], "relaxed_in": "r²SCAN+rVV10", "starting_structure": "a calculated one from the Open Quantum Materials Database"}, "values": {"band_gap_eV": 3.3, "gap_type": "indirect", "valence_top_at": "zone-boundary point k = (1, 0, 0)", "conduction_bottom_at": "zone-boundary point k = (1, 0, −0.5)", "least_direct_gap_eV": 3.38, "least_direct_gap_at": "zone-boundary point k = (1, 0, −0.5)", "band_gap_with_spin_orbit_eV": 3.3}, "ground_state": {"method": "r²SCAN+rVV10", "program": "dft", "energy_above_hull_meV_per_atom": 0, "band_gap_eV": 2.53, "magnetic_order": "none"}, "notes_on_the_results": {"notes": ["Spin–orbit coupling doesn't change the gap in r²SCAN on this structure, and so is taken not to change HSE06's.", "The remaining notes are on the crystal's structure and ground state.", "The crystal's relaxation began in space group P-1 with 12 atoms in the primitive cell, and ended within 0.03 Å of the higher symmetry of space group C2/m."]}, "run_times": {"this_property": ["HSE06 single point with band energies (12 atoms, 36 k-points, bands at 7 k-points): 12 s on 16 vCPUs (AMD EPYC).", "r²SCAN single point (12 atoms, 36 k-points): 18 s on 4 vCPUs (Intel Xeon).", "r²SCAN single point (12 atoms, 120 k-points): 5 s on 16 vCPUs (AMD EPYC).", "r²SCAN single point with band energies (12 atoms, 36 k-points, bands at 125 k-points): 6 s on 16 vCPUs (AMD EPYC).", "r²SCAN single point with band energies (12 atoms, 36 k-points, bands at 14 k-points): 10 s on 4 vCPUs (AMD EPYC).", "r²SCAN+SOC single point with band energies (12 atoms, 36 k-points, with a search for the band edges over many further k-points): 10 s on 16 vCPUs (AMD EPYC).", "Together these used 11 vCPU-minutes.", "Of these, the runs added for a study of the band edges with spin–orbit coupling (methods run: r²SCAN, r²SCAN+SOC) used 7.5 vCPU-minutes.", "A calculation may also rest on runs that weren't added for it."]}}